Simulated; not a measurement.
{"formula": "Na4Zr2Si3O12", "space_group": "R-3c", "property": "Bader charges", "method": {"name": "r²SCAN, with Bader's analysis of the density", "program": "our DFT code", "known_error": "In our tests on over 100 crystals, our DFT code's and VASP's mean charges of an element differed by 0.01 e in the median, and by about 0.3 e at most, in perchlorates, where our DFT code's match a calculation with all the electrons."}, "notes": ["A Bader charge is not an oxidation state: in a salt it's usually smaller, and in an alloy it also counts how the atoms share the space.", "Our own script averages the atoms' charges, and gives any maximum of the density on a bond between two like atoms of a non-metal or metalloid to those atoms.", "The remaining notes are on the crystal's structure and ground state.", "A measured crystal that otherwise matches it is reported with a distortion to a lower symmetry, which the calculated one lacks.", "The gap in r²SCAN is typically 20 to 30% too narrow, by our tests."], "values": {"mean_charges_e": {"Na": 0.9, "Zr": 2.75, "Si": 3.32, "O": -1.59}, "mean_basin_volumes_Å3": {"Na": 9.1, "Zr": 10.0, "Si": 2.8, "O": 17.1}}, "structure": {"cell": {"a": 9.224, "c": 21.989}, "sites": [["Na", "6b", 0, 0, 0], ["Na", "18e", 0.3675, 0, 0.25], ["Zr", "12c", 0, 0, 0.146], ["Si", "18e", 0.7022, 0, 0.25], ["O", "36f", 0.012, 0.2003, 0.6902], ["O", "36f", 0.0176, 0.1844, 0.417]], "relaxed_in": "r²SCAN", "starting_structure": "a calculated one from the Materials Project"}, "ground_state": {"method": "r²SCAN", "program": "our DFT code", "energy_above_hull_meV_per_atom": 2, "magnetic_order": "none"}, "run_times": {"this_property": ["Our DFT code, r²SCAN single point with Bader charges (42 atoms, 4×4×4 k-mesh): 16 s on 16 vCPUs (AMD EPYC)."]}}